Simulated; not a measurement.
{"series": "About 7.5 foreign atoms per nm² between two crystals of Ir(111)", "what_changes": "their element", "about": "These values are gathered from the members' own records, and the series may have further members that aren't given here. A pair of members is compared in the methods that have both. The methods disagree on it if two put it in opposite orders, each by more than any stated margin, and it's otherwise too close to tell if one is within that margin. Signs are counted likewise. A percentage is null where the mean size is within the margin. Agreement between methods doesn't show that they're right.", "quantities": [{"quantity": "the specific resistance at 300 K, in fΩ m²", "methods_and_checks": ["Landauer transmission at zero bias between perfect leads, by plane-wave DFT, with every method on one structure. The value is 1/G − (1/G₁ + 1/G₂)/2, where G₁ and G₂ are the ballistic conductances of the two leads alone. A join with foreign atoms is in the lowest form that was found with the conductors' faces free to rearrange, and not as a process would leave it. Leads of one conductor are aligned or twinned, so their clean join has no ordinary grain boundary and little or no resistance, whereas two conductors' has its own. Its values can differ twofold between nearly tied forms, or between repeats. This method missed its lab check. On sharp joins of 27 pairs of elemental metals, the main method differed from the resistances measured in cold, mostly sputtered multilayers by a factor of 1.8 on average, with 16 too high, and several off by over threefold. A magnet counted by a quarter of the sum of its two spins' resistances. Without the 4 pairs that mix most in those samples the mean factor was 1.6. Where two pairs' measurements differ by over 75%, it ordered them rightly 83% of the time. Through a layer of h-BN it was many orders of magnitude under the one measurement, whose transferred sheet may not have been in clean contact. We found no usable measurement for a conducting liner, a residue or a compound's join."], "members": [{"member": "B", "note": "It has 6.9 per nm². From the bottom up, the repeat's layers of atoms around the B are 9 Ir / 9 Ir / 4 B / 9 Ir / 9 Ir, with 2.2, 1.4, 1.4 and 2.2 Å between their mean heights. The plane there that the fewest bonds between the leads' atoms cross has 33% as many as in the lower crystal, counting a bond as fading from 2.8 to 3.13 Å. Other forms, in r²SCAN: 0.716 (0.04 J/m² higher) and 0.739 (0.05 J/m² higher).", "r²SCAN": 0.766, "PBEsol": 0.699, "LAK": 0.843, "PBEsol+SOC": 0.736}, {"member": "C", "note": "It has 6.9 per nm². From the bottom up, the repeat's layers of atoms around the C are 9 Ir / 9 Ir / 4 C / 9 Ir / 9 Ir, with 2.2, 1.4, 1.4 and 2.2 Å between their mean heights. The plane there that the fewest bonds between the leads' atoms cross has 33% as many as in the lower crystal, counting a bond as fading from 2.8 to 3.13 Å. Other forms, in r²SCAN: 0.574 (0.01 J/m² higher) and 0.654 (0.02 J/m² higher).", "r²SCAN": 0.619, "PBEsol": 0.566, "LAK": 0.677, "PBEsol+SOC": 0.648}, {"member": "Cl", "note": "It has 6.9 per nm². From the bottom up, the repeat's layers of atoms around the Cl are 9 Ir / 9 Ir / 1 Cl / 3 Cl + 3 Ir / 9 Ir, with 2.2, 1.8, 0.6 and 2.3 Å between their mean heights. The plane there that the fewest bonds between the leads' atoms cross has 29% as many as in the lower crystal, counting a bond as fading from 2.8 to 3.13 Å. Other forms, in r²SCAN: 0.935 (0.02 J/m² higher) and 0.824 (0.04 J/m² higher).", "r²SCAN": 0.951, "PBEsol": 0.86, "LAK": 1.06, "PBEsol+SOC": 0.897}, {"member": "F", "note": "It has 6.9 per nm². From the bottom up, the repeat's layers of atoms around the F are 9 Ir / 9 Ir / 5 Ir + 4 F (over 0.7 Å) / 9 Ir / 9 Ir, with 2.2, 2.3, 2.3 and 2.2 Å between their mean heights. The plane there that the fewest bonds between the leads' atoms cross has 49% as many as in the lower crystal, counting a bond as fading from 2.8 to 3.13 Å. Other forms, in r²SCAN: 0.589 (0.02 J/m² higher) and 0.589 (0.02 J/m² higher)."}, {"member": "H", "note": "It has 6.9 per nm². From the bottom up, the repeat's layers of atoms around the H are 9 Ir / 9 Ir / 8 Ir + 3 H / 1 H / 9 Ir / 9 Ir, with 2.2, 2.1, 1.5, 0.8 and 2.2 Å between their mean heights. The plane there that the fewest bonds between the leads' atoms cross has 89% as many as in the lower crystal, counting a bond as fading from 2.8 to 3.13 Å. Other forms, in r²SCAN: 0.141 (0.07 J/m² higher) and 0.145 (0.07 J/m² higher).", "r²SCAN": 0.134, "PBEsol": 0.134, "LAK": 0.137, "PBEsol+SOC": 0.153}, {"member": "N", "note": "It has 6.9 per nm². From the bottom up, the repeat's layers of atoms around the N are 9 Ir / 9 Ir / 1 N / 3 N / 8 Ir / 9 Ir, with 2.3, 0.9, 0.8, 0.9 and 2.2 Å between their mean heights. The plane there that the fewest bonds between the leads' atoms cross has 35% as many as in the lower crystal, counting a bond as fading from 2.8 to 3.13 Å. Other forms, in r²SCAN: 0.63 (0.00 J/m² higher) and 0.631 (0.02 J/m² higher).", "r²SCAN": 0.643, "PBEsol": 0.611, "LAK": 0.681, "PBEsol+SOC": 0.649}, {"member": "O", "note": "It has 6.9 per nm². From the bottom up, the repeat's layers of atoms around the O are 9 Ir / 9 Ir / 3 O / 8 Ir / 1 O / 9 Ir / 9 Ir, with 2.2, 1.8, 0.7, 1.4, 0.9 and 2.2 Å between their mean heights. The plane there that the fewest bonds between the leads' atoms cross has 66% as many as in the lower crystal, counting a bond as fading from 2.8 to 3.13 Å. Other forms, in r²SCAN: 0.425 (0.10 J/m² higher).", "r²SCAN": 0.347, "PBEsol": 0.336, "LAK": 0.362, "PBEsol+SOC": 0.372}, {"member": "S", "note": "It has 6.9 per nm². From the bottom up, the repeat's layers of atoms around the S are 9 Ir / 4 Ir + 4 S / 9 Ir, with 2.3 and 2.3 Å between their mean heights. The plane there that the fewest bonds between the leads' atoms cross has 39% as many as in the lower crystal, counting a bond as fading from 2.8 to 3.13 Å. Other forms, in r²SCAN: 0.835 (0.05 J/m² higher) and 0.794 (0.07 J/m² higher).", "r²SCAN": 0.677, "PBEsol": 0.643, "LAK": 0.719, "PBEsol+SOC": 0.696}, {"member": "Si", "note": "It has 6.9 per nm². From the bottom up, the repeat's layers of atoms around the Si are 9 Ir / 5 Ir + 4 Si / 9 Ir, with 2.1 and 2.1 Å between their mean heights. The plane there that the fewest bonds between the leads' atoms cross has 56% as many as in the lower crystal, counting a bond as fading from 2.8 to 3.13 Å. Other forms, in r²SCAN: 0.792 (0.03 J/m² higher) and 0.791 (0.03 J/m² higher).", "r²SCAN": 0.639, "PBEsol": 0.623, "LAK": 0.669, "PBEsol+SOC": 0.679}]}, {"quantity": "the least work of separation that was found, with the foreign atoms free to take either face, in J/m²", "methods_and_checks": ["Plane-wave DFT, at 0 K, with the other methods as single points. A join with foreign atoms is in the lowest form that was found with the conductors' faces free to rearrange, and not as a process would leave it. Leads of one conductor are aligned or twinned, so their clean join has no ordinary grain boundary and little or no resistance, whereas two conductors' has its own. Its values can differ twofold between nearly tied forms, or between repeats. The work of separation is the least that was found for a cut at the join, with the foreign atoms free to take any place on either face, so a fast crack may need more. The leads' atoms only relax after each such move, though that can rebuild a face. None comes from or goes to the bulk on parting, so the faces keep any vacancies of the join. Works of adhesion missed our lab check, on 12 similar pairs, nearly all with Cu. Clean cells at 0 K differed from the measurements, most of which were made hot, by 99% of their size on average (10 too high)."], "members": [{"member": "B", "note": "It has 6.9 per nm². From the bottom up, the repeat's layers of atoms around the B are 9 Ir / 9 Ir / 4 B / 9 Ir / 9 Ir, with 2.2, 1.4, 1.4 and 2.2 Å between their mean heights. The plane there that the fewest bonds between the leads' atoms cross has 33% as many as in the lower crystal, counting a bond as fading from 2.8 to 3.13 Å.", "r²SCAN": 4.71, "PBEsol": 5.0, "RPBE": 3.92}, {"member": "C", "note": "It has 6.9 per nm². From the bottom up, the repeat's layers of atoms around the C are 9 Ir / 9 Ir / 4 C / 9 Ir / 9 Ir, with 2.2, 1.4, 1.4 and 2.2 Å between their mean heights. The plane there that the fewest bonds between the leads' atoms cross has 33% as many as in the lower crystal, counting a bond as fading from 2.8 to 3.13 Å.", "r²SCAN": 3.53, "PBEsol": 3.88, "RPBE": 2.69}, {"member": "Cl", "note": "It has 6.9 per nm². From the bottom up, the repeat's layers of atoms around the Cl are 9 Ir / 9 Ir / 1 Cl / 3 Cl + 3 Ir / 9 Ir, with 2.2, 1.8, 0.6 and 2.3 Å between their mean heights. The plane there that the fewest bonds between the leads' atoms cross has 29% as many as in the lower crystal, counting a bond as fading from 2.8 to 3.13 Å.", "r²SCAN": 1.52, "PBEsol": 1.82, "RPBE": 0.63}, {"member": "F", "note": "It has 6.9 per nm². From the bottom up, the repeat's layers of atoms around the F are 9 Ir / 9 Ir / 5 Ir + 4 F (over 0.7 Å) / 9 Ir / 9 Ir, with 2.2, 2.3, 2.3 and 2.2 Å between their mean heights. The plane there that the fewest bonds between the leads' atoms cross has 49% as many as in the lower crystal, counting a bond as fading from 2.8 to 3.13 Å.", "r²SCAN": 2.55, "PBEsol": 2.58, "RPBE": 1.57}, {"member": "H", "note": "It has 6.9 per nm². From the bottom up, the repeat's layers of atoms around the H are 9 Ir / 9 Ir / 8 Ir + 3 H / 1 H / 9 Ir / 9 Ir, with 2.2, 2.1, 1.5, 0.8 and 2.2 Å between their mean heights. The plane there that the fewest bonds between the leads' atoms cross has 89% as many as in the lower crystal, counting a bond as fading from 2.8 to 3.13 Å.", "r²SCAN": 4.11, "PBEsol": 4.42, "RPBE": 3.29}, {"member": "N", "note": "It has 6.9 per nm². From the bottom up, the repeat's layers of atoms around the N are 9 Ir / 9 Ir / 1 N / 3 N / 8 Ir / 9 Ir, with 2.3, 0.9, 0.8, 0.9 and 2.2 Å between their mean heights. The plane there that the fewest bonds between the leads' atoms cross has 35% as many as in the lower crystal, counting a bond as fading from 2.8 to 3.13 Å.", "r²SCAN": 2.73, "PBEsol": 2.89, "RPBE": 1.88}, {"member": "O", "note": "It has 6.9 per nm². From the bottom up, the repeat's layers of atoms around the O are 9 Ir / 9 Ir / 3 O / 8 Ir / 1 O / 9 Ir / 9 Ir, with 2.2, 1.8, 0.7, 1.4, 0.9 and 2.2 Å between their mean heights. The plane there that the fewest bonds between the leads' atoms cross has 66% as many as in the lower crystal, counting a bond as fading from 2.8 to 3.13 Å.", "r²SCAN": 2.76, "PBEsol": 2.89, "RPBE": 1.78}, {"member": "S", "note": "It has 6.9 per nm². From the bottom up, the repeat's layers of atoms around the S are 9 Ir / 4 Ir + 4 S / 9 Ir, with 2.3 and 2.3 Å between their mean heights. The plane there that the fewest bonds between the leads' atoms cross has 39% as many as in the lower crystal, counting a bond as fading from 2.8 to 3.13 Å. On parting, 1 Ir of the leads moved by over 1 Å (up to 1.0), and the work includes whatever that rebuilding gains.", "r²SCAN": 2.34, "PBEsol": 2.69, "RPBE": 1.58}, {"member": "Si", "note": "It has 6.9 per nm². From the bottom up, the repeat's layers of atoms around the Si are 9 Ir / 5 Ir + 4 Si / 9 Ir, with 2.1 and 2.1 Å between their mean heights. The plane there that the fewest bonds between the leads' atoms cross has 56% as many as in the lower crystal, counting a bond as fading from 2.8 to 3.13 Å.", "r²SCAN": 4.17, "PBEsol": 4.46, "RPBE": 3.4}], "agreement": {"margin": 0.05, "all methods": {"on_each_member's_sign": {"agree": 9, "disagree": 0}, "on_each_pair's_order": {"agree": 33, "disagree": 1, "too_close_to_tell": 2}}, "PBEsol against r²SCAN": {"on_each_member's_sign": {"agree": 9, "disagree": 0}, "on_each_pair's_order": {"agree": 33, "disagree": 1, "too_close_to_tell": 2}, "mean_difference": 0.246, "mean_absolute_difference_as_percent_of_the_mean_size": 7.8, "mean_absolute_difference_in_changes_between_members_as_percent_of_their_mean_size": 10.1}, "RPBE against r²SCAN": {"on_each_member's_sign": {"agree": 9, "disagree": 0}, "on_each_pair's_order": {"agree": 34, "disagree": 0, "too_close_to_tell": 2}, "mean_difference": -0.853, "mean_absolute_difference_as_percent_of_the_mean_size": 27.0, "mean_absolute_difference_in_changes_between_members_as_percent_of_their_mean_size": 7.8}}}]}